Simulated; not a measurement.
{"formula": "Sc6C2AsS3", "space_group": "C2/m", "property": "relaxed structure and formation energy", "method": {"name": "r²SCAN", "program": "dft", "known_error": "On compounds other than oxides and halides in our tests, it missed measured formation enthalpies by 0.06 eV per atom and volumes by 1.6% on average. Its competing phases and elements may have used any of our builds. Put on one zero, their energies agreed within 0.13 meV per atom in nine of ten, but about one magnetic run in fifty ended in another state."}, "notes": ["A learned potential took the relaxation's first steps, and DFT finished it. No distortion of lower symmetry was looked for, except any that an order of spins or orbitals brings, so the crystal may be unstable against one.", "The hull is built from a list of measured and predicted phases of these elements, in the same method. Most of those were relaxed by a learned potential and then loosely by DFT, which in a few left the potential's cell as it was.", "In our tests the cohesive energies of 22 transition metals missed by 0.4 eV per atom on average, and a compound carries its elements' errors in proportion.", "The states at the Fermi level are averaged over about 0.1 eV.", "A label such as Sc1 counts that element's sites, in the structure's order.", "Our list of phases has no other structure of this formula, so none was compared."], "structure": {"cell": {"a": 15.78, "b": 3.558, "c": 7.314, "beta": 103.96}, "sites": [["Sc", "4i", 0.1722, 0, 0.1239], ["Sc", "4i", 0.1784, 0, 0.5631], ["Sc", "4i", 0.4806, 0, 0.7353], ["C", "4i", 0.3297, 0, 0.6604], ["As", "2a", 0, 0, 0], ["S", "2c", 0, 0, 0.5], ["S", "4i", 0.3367, 0, 0.1677]], "relaxed_in": "r²SCAN", "before_relaxation": {"source": "a calculated one from the Alexandria database", "space_group": "C2/m", "cell": {"a": 15.799, "b": 3.563, "c": 7.337, "beta": 103.82}, "sites": [["Sc", "4i", 0.1728, 0, 0.125], ["Sc", "4i", 0.1783, 0, 0.5634], ["Sc", "4i", 0.4804, 0, 0.7343], ["C", "4i", 0.3295, 0, 0.6601], ["As", "2a", 0, 0, 0], ["S", "2c", 0, 0, 0.5], ["S", "4i", 0.3372, 0, 0.1676]]}}, "values": {"formation_energy_eV_per_atom": -1.633, "energy_above_hull_meV_per_atom": 40, "cohesive_energy_eV_per_atom": 5.89, "band_gap_eV": 0.0, "states_at_fermi_level_per_eV_per_atom": 0.19, "unenhanced_sommerfeld_coefficient_mJ_per_K2_per_mol_of_atoms": 0.44, "density_g_per_cm3": 3.87, "volume_Å3_per_atom": 16.6, "magnetic_order": "none", "dimensions_of_bonding": 3, "is_polar": false, "nearest_neighbours_Å": {"Sc–C": 2.31, "Sc–S": 2.54, "Sc–As": 2.59}, "neighbours": {"Sc1": "2 C at 2.38 Å, 3 S (1 at 2.54 and 2 at 2.76 Å), 1 As at 2.65 Å and 7 Sc at 3.19 to 3.56 Å [ScC₂S₃As octahedron, angles 80 to 97°]", "Sc2": "3 C (1 at 2.32 and 2 at 2.40 Å), 3 S (2 at 2.71 and 1 at 2.74 Å) and 9 Sc at 3.18 to 3.56 Å [ScC₃S₃ octahedron, angles 82 to 96°]", "Sc3": "1 C at 2.31 Å, 3 S (2 at 2.54 and 1 at 2.80 Å), 2 As at 2.59 Å and 7 Sc at 3.35 to 3.64 Å [ScCS₃As₂ octahedron, angles 83 to 97°]", "C": "6 Sc at 2.31 to 2.40 Å", "As": "6 Sc (4 at 2.59 and 2 at 2.65 Å)", "S1": "6 Sc (4 at 2.54 and 2 at 2.74 Å)", "S2": "6 Sc at 2.54 to 2.80 Å"}, "lowest_mixture_of_other_formulas": [{"formula": "Sc2CS", "space_group": "R-3m", "share_of_atoms": 0.4, "formation_energy_eV_per_atom": -1.551, "structure_is_from": "Alexandria"}, {"formula": "Sc3CS2", "space_group": "C2/m", "share_of_atoms": 0.4, "formation_energy_eV_per_atom": -1.777, "structure_is_by_analogy": true}, {"formula": "Sc6As5S", "space_group": "C2/m", "share_of_atoms": 0.2, "formation_energy_eV_per_atom": -1.706, "structure_is_from": "Alexandria"}], "energy_above_that_mixture_meV_per_atom": 40}, "notes_on_the_results": {"notes": ["Through its 2 C, 1 As and 3 S, Sc1 shares edges with 12 Sc, and corners with 6 Sc (Sc–C/As/S–Sc 172 to 180°). Through its 3 C and 3 S, Sc2 shares edges with 12 Sc, and corners with 6 Sc (Sc–C/S–Sc 172 to 180°). Through its 1 C, 2 As and 3 S, Sc3 shares edges with 12 Sc, and corners with 6 Sc (Sc–C/S/As–Sc 173 to 180°).", "The formation energy is relative to hcp Sc (ferromagnetic in r²SCAN, unlike the real metal; the moments lower that metal by about 40 meV per Sc atom), graphite, black As (not its usual form) and orthorhombic S₈.", "No lower state came from starting with parallel spins."]}, "run_times": {"relaxation_and_ground_state": ["The learned potential PET-MAD, first guess at the structure, which DFT may not use (12 atoms): 12 s on 4 vCPUs (AMD EPYC).", "r²SCAN single point, 2 runs (12 atoms): 12 s (160 k-points, light settings) and 17 s (60 k-points, spin-polarised) on 4 vCPUs (AMD EPYC).", "r²SCAN single point, 3 runs (12 atoms): from 8 s (160 k-points, spin-polarised, light settings) to 12 s (525 k-points) on 16 vCPUs (AMD EPYC), summing to 28 s.", "r²SCAN relaxation (12 atoms, 192 k-points, 5 steps): 13 s on 16 vCPUs (AMD EPYC).", "r²SCAN single point with band energies (12 atoms, 240 k-points, bands at 282 k-points): 14 s on 16 vCPUs (AMD EPYC).", "Together these used 17 vCPU-minutes."]}}